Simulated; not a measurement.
{"formula": "Dy3SnC", "space_group": "Pm-3m", "property": "surface energy and work function", "of": {"face": "(1 1 0)", "termination": "half a plane of Dy, with DySnC at 1.72 Å beneath it as cut"}, "method": {"name": "r²SCAN on a slab", "program": "our DFT code", "known_error": "In our r²SCAN tests, work functions were 0.2 eV too low on average and up to 0.7 (37 faces of 16 crystals), and five elements' mean surface energies within 21% of measurement; compounds' are untested."}, "notes": ["The surface stress is rough: in our test on one face of a metal, it went from 0.8 to 1.9 N/m with the mesh and the thickness.", "The cut leaves half of one plane on each side, and a face that ends in a whole plane can have very different values.", "The cut breaks 23.8 Dy–Dy (3.44 Å), 17.9 Dy–Sn (3.44 Å) and 6.0 Dy–C (2.44 Å) bonds per nm², for the two new faces together.", "The slab is bare and stoichiometric. A learned potential (PET-OMat) chose its cut and starting positions, from which r²SCAN relaxed it. A reconstruction may have been missed, and no other thickness was tried.", "The values leave out spin–orbit coupling.", "The remaining notes are on the crystal's structure and ground state.", "Dy is calculated as trivalent, with its 4f electrons held in the core, so their moment and levels are left out. Its PAW file is pslibrary's, regenerated with an added f projector that was set by agreement with VASP.", "The ground state's values with spin–orbit coupling are our DFT code's without it, plus the changes that VASP finds in r²SCAN, since our DFT code can't add it with our PAW files that hold 4f electrons in the core."], "values": {"surface_energy_J_per_m2": 1.34, "work_function_eV": 2.61, "tensile_surface_stress_averaged_over_directions_N_per_m": 1.5, "outer_atoms_move_out_from_slab_middle_A": {"Dy": -0.32}}, "structure": {"cell": {"a": 4.87}, "sites": [["Dy", "3c", 0, 0.5, 0.5], ["Sn", "1a", 0, 0, 0], ["C", "1b", 0.5, 0.5, 0.5]], "relaxed_in": "r²SCAN", "starting_structure": "a calculated one from the Materials Project", "slab": {"atoms": 25, "thickness_A": 17.2, "surface_cell": {"a": 4.87, "b": 6.89, "gamma": 90.0}}}, "ground_state": {"method": "r²SCAN", "program": "our DFT code", "energy_above_hull_meV_per_atom": 0, "magnetic_order_without_4f_moments": "none"}, "run_times": {"this_property": ["The learned potential PET-OMat, first guess at the structure, which DFT may not use (5 atoms): 10 s on 4 vCPUs (AMD EPYC).", "The learned potential PET-OMat, screening and relaxations of candidate slabs, 3 runs (at most 112 atoms): from 31 s (1 face) to 93 s (7 faces) on 16 vCPUs, summing to 2.6 min.", "Our DFT code, r²SCAN relaxation in a fixed cell, 4 runs (cell with vacuum): from 32 s (15 atoms, 64 k-points, 5 steps) to 5.0 min (60 atoms, 24 k-points, 8 steps) on 16 vCPUs (Intel Xeon), summing to 8.7 min.", "Our DFT code, r²SCAN single point, 4 runs: from 26 s (5 atoms, 2,016 k-points) to 3.1 min (15 atoms, 144 k-points, cell with vacuum) on 4 vCPUs (Intel Xeon), summing to 5.0 min.", "Our DFT code, r²SCAN single point, 4 runs: from 36 s (10 atoms, 960 k-points) to 78 s (25 atoms, 96 k-points, cell with vacuum) on 16 vCPUs, summing to 4.2 min.", "Together these used 4.5 vCPU-hours.", "These runs were for 4 cuts of its faces together."]}}